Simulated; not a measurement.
{"series": "On SnF₄(001), a compound of Al hands one Cl to one Sn atom, and leaves with one of the surface's halogen atoms", "what_changes": "the ligands that stay", "about": "These values are gathered from the members' own records, and the series may have further members that aren't given here. A pair of members is compared in the methods that have both. The methods disagree on it if two put it in opposite orders, each by more than any stated margin, and it's otherwise too close to tell if one is within that margin. Signs are counted likewise. A percentage is null where the mean size is within the margin. Agreement between methods doesn't show that they're right.", "quantities": [{"quantity": "the barrier from the lowest earlier minimum on the surface to the saddle, in eV", "methods_and_checks": ["A model of a step in thermal atomic layer etching. Materials and reagents are varied systematically, so this pair needn't be a known or workable etch. A star marks what is bound to the surface. Each gas is the one written molecule, though some would condense or form dimers, as those of Al and Ga do strongly. Plane-wave PAW DFT on slabs in the DFT code, with no zero-point terms. A learned potential proposed the structures, r²SCAN+rVV10 converged them, and any other method is a single point on those. This sort missed our check against the temperatures at which chlorosilanes begin to exchange Cl for F on fluoride powders, which tests only an order. Over 14 cases, the path's highest point over the free reagent in r²SCAN+rVV10 put 16 of 22 like pairs (73%) in the measured order, where the mark was 75% and chance gives 50%. No other reagent or sort of surface was tested. Si(CH₃)₄, which doesn't react, lay above SiCl₄ on 5 of the 5 fluorides that have both values, where the mark was 5 of 6. No single step's measured barrier was found. RPBE has no dispersion term, so can put a state that dispersion binds, as it does a large adsorbed molecule, far too high. The methods' agreement is therefore also counted without it. A search with twice the effort and another seed led DFT to a highest saddle or a product over 0.1 eV lower in 8 of 28 repeated cases (by up to 1.19 eV), and to another sort of outcome in 3. On bare oxides alone, it found a lower one in 4 of 7. "], "members": [{"member": "AlCl(CH₃)₂", "note": "F* + AlCl(CH₃)₂ → Cl* + AlF(CH₃)₂. Al goes to a terminal F of the same Sn atom. The path starts after a move of one of the surface's F, whose barrier is unknown. In r²SCAN+rVV10 this path's own products lie 0.7 eV above the saddle. Its own record lists a doubt.", "r²SCAN+rVV10": 0.28, "HSE06-D3(BJ)": 0.32, "rev-vdW-DF2": 0.34, "RPBE": 0.59}, {"member": "AlCl₂(CH₃)", "note": "F* + AlCl₂(CH₃) → Cl* + AlFCl(CH₃). Al goes to a terminal F of the same Sn atom. The path starts after a move of one of the surface's F, whose barrier is unknown. In r²SCAN+rVV10 this path's own products lie 0.5 eV above the saddle. Its own record lists a doubt.", "r²SCAN+rVV10": 0.3, "HSE06-D3(BJ)": 0.34, "rev-vdW-DF2": 0.37, "RPBE": 0.62, "ωB97M-V": 0.27}], "agreement": {"margin": 0.03, "all methods but RPBE": {"on_each_member's_sign": {"agree": 2, "disagree": 0}, "on_each_pair's_order": {"agree": 0, "disagree": 0, "too_close_to_tell": 1}}, "all methods": {"on_each_member's_sign": {"agree": 2, "disagree": 0}, "on_each_pair's_order": {"agree": 0, "disagree": 0, "too_close_to_tell": 1}}, "HSE06-D3(BJ) against r²SCAN+rVV10": {"on_each_member's_sign": {"agree": 2, "disagree": 0}, "on_each_pair's_order": {"agree": 0, "disagree": 0, "too_close_to_tell": 1}, "mean_difference": 0.04, "mean_absolute_difference_as_percent_of_the_mean_size": 13.8, "mean_absolute_difference_in_changes_between_members_as_percent_of_their_mean_size": null}, "rev-vdW-DF2 against r²SCAN+rVV10": {"on_each_member's_sign": {"agree": 2, "disagree": 0}, "on_each_pair's_order": {"agree": 0, "disagree": 0, "too_close_to_tell": 1}, "mean_difference": 0.065, "mean_absolute_difference_as_percent_of_the_mean_size": 22.4, "mean_absolute_difference_in_changes_between_members_as_percent_of_their_mean_size": null}, "RPBE against r²SCAN+rVV10": {"on_each_member's_sign": {"agree": 2, "disagree": 0}, "on_each_pair's_order": {"agree": 0, "disagree": 0, "too_close_to_tell": 1}, "mean_difference": 0.315, "mean_absolute_difference_as_percent_of_the_mean_size": 108.6, "mean_absolute_difference_in_changes_between_members_as_percent_of_their_mean_size": null}}}, {"quantity": "the largest rise on the whole way from the reactants to the products, any desorption included, in eV", "methods_and_checks": ["A model of a step in thermal atomic layer etching. Materials and reagents are varied systematically, so this pair needn't be a known or workable etch. A star marks what is bound to the surface. Each gas is the one written molecule, though some would condense or form dimers, as those of Al and Ga do strongly. Plane-wave PAW DFT on slabs in the DFT code, with no zero-point terms. A learned potential proposed the structures, r²SCAN+rVV10 converged them, and any other method is a single point on those. This sort missed our check against the temperatures at which chlorosilanes begin to exchange Cl for F on fluoride powders, which tests only an order. Over 14 cases, the path's highest point over the free reagent in r²SCAN+rVV10 put 16 of 22 like pairs (73%) in the measured order, where the mark was 75% and chance gives 50%. No other reagent or sort of surface was tested. Si(CH₃)₄, which doesn't react, lay above SiCl₄ on 5 of the 5 fluorides that have both values, where the mark was 5 of 6. No single step's measured barrier was found. RPBE has no dispersion term, so can put a state that dispersion binds, as it does a large adsorbed molecule, far too high. The methods' agreement is therefore also counted without it. A search with twice the effort and another seed led DFT to a highest saddle or a product over 0.1 eV lower in 8 of 28 repeated cases (by up to 1.19 eV), and to another sort of outcome in 3. On bare oxides alone, it found a lower one in 4 of 7. "], "members": [{"member": "AlCl(CH₃)₂", "note": "F* + AlCl(CH₃)₂ → Cl* + AlF(CH₃)₂. Al goes to a terminal F of the same Sn atom. The path starts after a move of one of the surface's F, whose barrier is unknown. In r²SCAN+rVV10 this path's own products lie 0.7 eV above the saddle. Its own record lists a doubt.", "r²SCAN+rVV10": 1.25, "HSE06-D3(BJ)": 1.06, "rev-vdW-DF2": 1.02, "RPBE": 0.59}, {"member": "AlCl₂(CH₃)", "note": "F* + AlCl₂(CH₃) → Cl* + AlFCl(CH₃). Al goes to a terminal F of the same Sn atom. The path starts after a move of one of the surface's F, whose barrier is unknown. In r²SCAN+rVV10 this path's own products lie 0.5 eV above the saddle. Its own record lists a doubt.", "r²SCAN+rVV10": 1.18, "HSE06-D3(BJ)": 1.0, "rev-vdW-DF2": 0.89, "RPBE": 0.62, "ωB97M-V": 1.09}], "agreement": {"margin": 0.03, "all methods but RPBE": {"on_each_member's_sign": {"agree": 2, "disagree": 0}, "on_each_pair's_order": {"agree": 1, "disagree": 0}}, "all methods": {"on_each_member's_sign": {"agree": 2, "disagree": 0}, "on_each_pair's_order": {"agree": 0, "disagree": 0, "too_close_to_tell": 1}}, "HSE06-D3(BJ) against r²SCAN+rVV10": {"on_each_member's_sign": {"agree": 2, "disagree": 0}, "on_each_pair's_order": {"agree": 1, "disagree": 0}, "mean_difference": -0.185, "mean_absolute_difference_as_percent_of_the_mean_size": 15.2, "mean_absolute_difference_in_changes_between_members_as_percent_of_their_mean_size": 14.3}, "rev-vdW-DF2 against r²SCAN+rVV10": {"on_each_member's_sign": {"agree": 2, "disagree": 0}, "on_each_pair's_order": {"agree": 1, "disagree": 0}, "mean_difference": -0.26, "mean_absolute_difference_as_percent_of_the_mean_size": 21.4, "mean_absolute_difference_in_changes_between_members_as_percent_of_their_mean_size": 85.7}, "RPBE against r²SCAN+rVV10": {"on_each_member's_sign": {"agree": 2, "disagree": 0}, "on_each_pair's_order": {"agree": 0, "disagree": 0, "too_close_to_tell": 1}, "mean_difference": -0.61, "mean_absolute_difference_as_percent_of_the_mean_size": 50.2, "mean_absolute_difference_in_changes_between_members_as_percent_of_their_mean_size": 142.9}}}, {"quantity": "the saddle's energy from the gas, in eV", "methods_and_checks": ["A model of a step in thermal atomic layer etching. Materials and reagents are varied systematically, so this pair needn't be a known or workable etch. A star marks what is bound to the surface. Each gas is the one written molecule, though some would condense or form dimers, as those of Al and Ga do strongly. Plane-wave PAW DFT on slabs in the DFT code, with no zero-point terms. A learned potential proposed the structures, r²SCAN+rVV10 converged them, and any other method is a single point on those. This sort missed our check against the temperatures at which chlorosilanes begin to exchange Cl for F on fluoride powders, which tests only an order. Over 14 cases, the path's highest point over the free reagent in r²SCAN+rVV10 put 16 of 22 like pairs (73%) in the measured order, where the mark was 75% and chance gives 50%. No other reagent or sort of surface was tested. Si(CH₃)₄, which doesn't react, lay above SiCl₄ on 5 of the 5 fluorides that have both values, where the mark was 5 of 6. No single step's measured barrier was found. RPBE has no dispersion term, so can put a state that dispersion binds, as it does a large adsorbed molecule, far too high. The methods' agreement is therefore also counted without it. A search with twice the effort and another seed led DFT to a highest saddle or a product over 0.1 eV lower in 8 of 28 repeated cases (by up to 1.19 eV), and to another sort of outcome in 3. On bare oxides alone, it found a lower one in 4 of 7. "], "members": [{"member": "AlCl(CH₃)₂", "note": "F* + AlCl(CH₃)₂ → Cl* + AlF(CH₃)₂. Al goes to a terminal F of the same Sn atom. The path starts after a move of one of the surface's F, whose barrier is unknown. In r²SCAN+rVV10 this path's own products lie 0.7 eV above the saddle. Its own record lists a doubt.", "r²SCAN+rVV10": -1.22, "HSE06-D3(BJ)": -1.0, "rev-vdW-DF2": -1.26, "RPBE": -0.37}, {"member": "AlCl₂(CH₃)", "note": "F* + AlCl₂(CH₃) → Cl* + AlFCl(CH₃). Al goes to a terminal F of the same Sn atom. The path starts after a move of one of the surface's F, whose barrier is unknown. In r²SCAN+rVV10 this path's own products lie 0.5 eV above the saddle. Its own record lists a doubt.", "r²SCAN+rVV10": -1.02, "HSE06-D3(BJ)": -0.8, "rev-vdW-DF2": -1.04, "RPBE": -0.19, "ωB97M-V": -0.98}], "agreement": {"margin": 0.03, "all methods but RPBE": {"on_each_member's_sign": {"agree": 2, "disagree": 0}, "on_each_pair's_order": {"agree": 1, "disagree": 0}}, "all methods": {"on_each_member's_sign": {"agree": 2, "disagree": 0}, "on_each_pair's_order": {"agree": 1, "disagree": 0}}, "HSE06-D3(BJ) against r²SCAN+rVV10": {"on_each_member's_sign": {"agree": 2, "disagree": 0}, "on_each_pair's_order": {"agree": 1, "disagree": 0}, "mean_difference": 0.22, "mean_absolute_difference_as_percent_of_the_mean_size": 19.6, "mean_absolute_difference_in_changes_between_members_as_percent_of_their_mean_size": 0.0}, "rev-vdW-DF2 against r²SCAN+rVV10": {"on_each_member's_sign": {"agree": 2, "disagree": 0}, "on_each_pair's_order": {"agree": 1, "disagree": 0}, "mean_difference": -0.03, "mean_absolute_difference_as_percent_of_the_mean_size": 2.7, "mean_absolute_difference_in_changes_between_members_as_percent_of_their_mean_size": 10.0}, "RPBE against r²SCAN+rVV10": {"on_each_member's_sign": {"agree": 2, "disagree": 0}, "on_each_pair's_order": {"agree": 1, "disagree": 0}, "mean_difference": 0.84, "mean_absolute_difference_as_percent_of_the_mean_size": 75.0, "mean_absolute_difference_in_changes_between_members_as_percent_of_their_mean_size": 10.0}}}, {"quantity": "the adsorption energy, in eV", "methods_and_checks": ["A model of a step in thermal atomic layer etching. Materials and reagents are varied systematically, so this pair needn't be a known or workable etch. A star marks what is bound to the surface. Each gas is the one written molecule, though some would condense or form dimers, as those of Al and Ga do strongly. Plane-wave PAW DFT on slabs in the DFT code, with no zero-point terms. A learned potential proposed the structures, r²SCAN+rVV10 converged them, and any other method is a single point on those. This sort missed our check against the temperatures at which chlorosilanes begin to exchange Cl for F on fluoride powders, which tests only an order. Over 14 cases, the path's highest point over the free reagent in r²SCAN+rVV10 put 16 of 22 like pairs (73%) in the measured order, where the mark was 75% and chance gives 50%. No other reagent or sort of surface was tested. Si(CH₃)₄, which doesn't react, lay above SiCl₄ on 5 of the 5 fluorides that have both values, where the mark was 5 of 6. No single step's measured barrier was found. RPBE has no dispersion term, so can put a state that dispersion binds, as it does a large adsorbed molecule, far too high. The methods' agreement is therefore also counted without it. A search with twice the effort and another seed led DFT to a highest saddle or a product over 0.1 eV lower in 8 of 28 repeated cases (by up to 1.19 eV), and to another sort of outcome in 3. On bare oxides alone, it found a lower one in 4 of 7. "], "members": [{"member": "AlCl(CH₃)₂", "note": "F* + AlCl(CH₃)₂ → Cl* + AlF(CH₃)₂. The gas is bound as an adduct, by its Al to the surface's F. A ligand has all but passed to the surface. Its own record lists a doubt.", "r²SCAN+rVV10": -1.49, "HSE06-D3(BJ)": -1.32, "rev-vdW-DF2": -1.59, "RPBE": -0.97}, {"member": "AlCl₂(CH₃)", "note": "F* + AlCl₂(CH₃) → Cl* + AlFCl(CH₃). The gas is bound as an adduct, by its Al to the surface's F. Its own record lists a doubt.", "r²SCAN+rVV10": -1.32, "HSE06-D3(BJ)": -1.15, "rev-vdW-DF2": -1.41, "RPBE": -0.81, "ωB97M-V": -1.25}], "agreement": {"margin": 0.03, "all methods but RPBE": {"on_each_member's_sign": {"agree": 2, "disagree": 0}, "on_each_pair's_order": {"agree": 1, "disagree": 0}}, "all methods": {"on_each_member's_sign": {"agree": 2, "disagree": 0}, "on_each_pair's_order": {"agree": 1, "disagree": 0}}, "HSE06-D3(BJ) against r²SCAN+rVV10": {"on_each_member's_sign": {"agree": 2, "disagree": 0}, "on_each_pair's_order": {"agree": 1, "disagree": 0}, "mean_difference": 0.17, "mean_absolute_difference_as_percent_of_the_mean_size": 12.1, "mean_absolute_difference_in_changes_between_members_as_percent_of_their_mean_size": 0.0}, "rev-vdW-DF2 against r²SCAN+rVV10": {"on_each_member's_sign": {"agree": 2, "disagree": 0}, "on_each_pair's_order": {"agree": 1, "disagree": 0}, "mean_difference": -0.095, "mean_absolute_difference_as_percent_of_the_mean_size": 6.8, "mean_absolute_difference_in_changes_between_members_as_percent_of_their_mean_size": 5.9}, "RPBE against r²SCAN+rVV10": {"on_each_member's_sign": {"agree": 2, "disagree": 0}, "on_each_pair's_order": {"agree": 1, "disagree": 0}, "mean_difference": 0.515, "mean_absolute_difference_as_percent_of_the_mean_size": 36.7, "mean_absolute_difference_in_changes_between_members_as_percent_of_their_mean_size": 5.9}}}, {"quantity": "the reaction energy, in eV", "methods_and_checks": ["A model of a step in thermal atomic layer etching. Materials and reagents are varied systematically, so this pair needn't be a known or workable etch. A star marks what is bound to the surface. Each gas is the one written molecule, though some would condense or form dimers, as those of Al and Ga do strongly. Plane-wave PAW DFT on slabs in the DFT code, with no zero-point terms. A learned potential proposed the structures, r²SCAN+rVV10 converged them, and any other method is a single point on those. This sort missed our check against the temperatures at which chlorosilanes begin to exchange Cl for F on fluoride powders, which tests only an order. Over 14 cases, the path's highest point over the free reagent in r²SCAN+rVV10 put 16 of 22 like pairs (73%) in the measured order, where the mark was 75% and chance gives 50%. No other reagent or sort of surface was tested. Si(CH₃)₄, which doesn't react, lay above SiCl₄ on 5 of the 5 fluorides that have both values, where the mark was 5 of 6. No single step's measured barrier was found. RPBE has no dispersion term, so can put a state that dispersion binds, as it does a large adsorbed molecule, far too high. The methods' agreement is therefore also counted without it. A search with twice the effort and another seed led DFT to a highest saddle or a product over 0.1 eV lower in 8 of 28 repeated cases (by up to 1.19 eV), and to another sort of outcome in 3. On bare oxides alone, it found a lower one in 4 of 7. "], "members": [{"member": "AlCl(CH₃)₂", "note": "F* + AlCl(CH₃)₂ → Cl* + AlF(CH₃)₂. Its own record lists a doubt.", "r²SCAN+rVV10": -0.51, "HSE06-D3(BJ)": -0.57, "rev-vdW-DF2": -0.57, "RPBE": -0.42}, {"member": "AlCl₂(CH₃)", "note": "F* + AlCl₂(CH₃) → Cl* + AlFCl(CH₃). Its own record lists a doubt.", "r²SCAN+rVV10": -0.54, "HSE06-D3(BJ)": -0.6, "rev-vdW-DF2": -0.59, "RPBE": -0.43, "ωB97M-V": -0.6}], "agreement": {"margin": 0.03, "all methods but RPBE": {"on_each_member's_sign": {"agree": 2, "disagree": 0}, "on_each_pair's_order": {"agree": 0, "disagree": 0, "too_close_to_tell": 1}}, "all methods": {"on_each_member's_sign": {"agree": 2, "disagree": 0}, "on_each_pair's_order": {"agree": 0, "disagree": 0, "too_close_to_tell": 1}}, "HSE06-D3(BJ) against r²SCAN+rVV10": {"on_each_member's_sign": {"agree": 2, "disagree": 0}, "on_each_pair's_order": {"agree": 0, "disagree": 0, "too_close_to_tell": 1}, "mean_difference": -0.06, "mean_absolute_difference_as_percent_of_the_mean_size": 11.4, "mean_absolute_difference_in_changes_between_members_as_percent_of_their_mean_size": 0.0}, "rev-vdW-DF2 against r²SCAN+rVV10": {"on_each_member's_sign": {"agree": 2, "disagree": 0}, "on_each_pair's_order": {"agree": 0, "disagree": 0, "too_close_to_tell": 1}, "mean_difference": -0.055, "mean_absolute_difference_as_percent_of_the_mean_size": 10.5, "mean_absolute_difference_in_changes_between_members_as_percent_of_their_mean_size": 33.3}, "RPBE against r²SCAN+rVV10": {"on_each_member's_sign": {"agree": 2, "disagree": 0}, "on_each_pair's_order": {"agree": 0, "disagree": 0, "too_close_to_tell": 1}, "mean_difference": 0.1, "mean_absolute_difference_as_percent_of_the_mean_size": 19.0, "mean_absolute_difference_in_changes_between_members_as_percent_of_their_mean_size": 66.7}}}]}